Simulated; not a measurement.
{"formula": "YCuSnTe3", "space_group": "Pnma", "property": "electric field gradients and quadrupole couplings", "method": {"name": "r²SCAN+rVV10", "program": "dft", "known_error": "In our tests on 74 crystals, 83 quadrupole couplings of various elements lay typically 10% from the measured ones, and within 25% four times in five, though small ones can be far off."}, "notes": ["The gradients are for atoms at rest. Vzz is the tensor's principal value of largest size. A coupling is the size of eQVzz/h, for the isotope's tabulated quadrupole moment Q (Stone, IAEA, INDC(NDS)-0833, 2021). A site's number counts its element's sites in the structure's order.", "Spin–orbit coupling is left out, which can move the gradients at and beside Sn and Te. In our tests it moved some heavy elements' by next to nothing, and Bi's in Bi₂Se₃ by over half.", "The remaining notes are on the crystal's structure and ground state.", "r²SCAN+rVV10 puts Cu's and Ag's filled d levels too high, so such a compound's gap is typically 0.6 to 1.1 eV too narrow, and can close.", "With spin–orbit coupling a gap in r²SCAN+rVV10 is usually too narrow, so it needn't be nearer the real one than the gap without."], "caution": "Some of these results are doubtful; see the notes after them.", "structure": {"cell": {"a": 11.144, "b": 4.245, "c": 14.332}, "sites": [["Y", "4c", 0.0266, 0.25, 0.2397], ["Cu", "4c", 0.2395, 0.25, 0.7244], ["Sn", "4c", 0.292, 0.25, 0.0022], ["Te", "4c", 0.0469, 0.25, 0.6119], ["Te", "4c", 0.2695, 0.25, 0.336], ["Te", "4c", 0.4059, 0.25, 0.5992]], "relaxed_in": "r²SCAN+rVV10", "starting_structure": "a calculated one from the Open Quantum Materials Database"}, "values": {"sites": {"Y": {"Vzz_1e21_V_per_m2": -1.65, "asymmetry": 0.23}, "Cu": {"Vzz_1e21_V_per_m2": -1.56, "asymmetry": 0.88, "Vzz_axis": "towards a neighbouring Te", "isotope": "63Cu", "quadrupole_coupling_size_MHz": 8.27, "highest_NQR_line_MHz": 4.64}, "Sn": {"Vzz_1e21_V_per_m2": 3.33, "asymmetry": 0.56}, "Te1": {"Vzz_1e21_V_per_m2": 7.69, "asymmetry": 0.47}, "Te2": {"Vzz_1e21_V_per_m2": -19.7, "asymmetry": 0.12}, "Te3": {"Vzz_1e21_V_per_m2": 7.85, "asymmetry": 0.67}}}, "ground_state": {"method": "r²SCAN+rVV10", "program": "dft", "energy_above_hull_meV_per_atom": 46, "magnetic_order": "none"}, "notes_on_the_results": {"notes": ["By Löwdin's projections, Cu's d orbitals hold 9.82 electrons, and dxy + dx²−y² − (dxz + dyz)/2 − dz² is +0.01, with z along the axis of Vzz. These counts move charge from anions to cations, so they compare only between sites with like neighbours, and to about 0.03 electron. A positive imbalance makes Vzz more positive, but uneven p orbitals, which aren't counted, often outweigh it.", "Where the asymmetry is near 1, Vzz's sign and axis say little.", "The remaining notes are on the crystal's structure and ground state.", "The ground state's band edges weren't searched for again with spin–orbit coupling, so its gap with that may be too wide."]}, "run_times": {"this_property": ["r²SCAN+rVV10 single point with electric field gradients (24 atoms, 56 k-points): 30 s on 16 vCPUs (AMD EPYC).", "r²SCAN+rVV10 single point (24 atoms, 56 k-points): 36 s on 16 vCPUs (AMD EPYC).", "Together these used 18 vCPU-minutes."]}}